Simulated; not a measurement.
{"formula": "Ag2GaAlTe4", "space_group": "I-4", "property": "point defect", "of": {"defect": "Si on Ga's site"}, "method": {"name": "DD-RSH-CAM supercell at one k-point, with the atoms held where r²SCAN+rVV10 left them after a search in PBEsol, and corrected for its size", "program": "VASP 6.6.1, with our DFT code for the band gap and the permittivities, and pydefect 0.10.1 for the correction", "known_error": "Seventeen donors' levels were 0.19 eV from measured ones on average, but the six deeper than 0.1 eV were 0.4 off and the worst 1.7."}, "notes": ["Charges from +1 to −1 were calculated, in a supercell of 48 atoms whose images lie 11.7 Å apart. There, at one mean-value k-point, away from Γ, VASP relaxed nine defect structures with PBEsol, and then, with r²SCAN+rVV10, the best at each charge that the defect held. A relaxation stops, often at its first step in the second functional, once it is predicted to gain under 4 meV more in the first or 8 meV in the second, and that gain is counted. One that runs out of steps may have up to 50 meV left. The size correction (after Kumagai and Oba) uses a static permittivity of 10.6 to 10.8 by axis.", "Only the nearest neighbours are listed, so longer bonds may be left out.", "The remaining notes are on the crystal's structure and ground state.", "r²SCAN+rVV10 puts Cu's and Ag's filled d levels too high, so such a compound's gap is typically 0.6 to 1.1 eV too narrow, and can close.", "With spin–orbit coupling a gap in r²SCAN+rVV10 is usually too narrow, so it needn't be nearer the real one than the gap without."], "structure": {"cell": {"a": 6.339, "c": 12.021}, "sites": [["Ag", "2a", 0, 0, 0], ["Ag", "2c", 0, 0.5, 0.25], ["Ga", "2b", 0, 0, 0.5], ["Al", "2d", 0, 0.5, 0.75], ["Te", "8g", 0.2305, 0.25, 0.6254]], "relaxed_in": "r²SCAN+rVV10", "starting_structure": "a calculated one from the Open Quantum Materials Database"}, "values": {"host_band_gap_eV": 1.97, "stable_charges": [1, -1], "further_charges_may_be_stable": true, "transition_levels": [{"charges": "+1/-1", "above_valence_band_eV": 1.45, "below_conduction_band_eV": 0.52}]}, "ground_state": {"method": "r²SCAN+rVV10", "program": "our DFT code", "energy_above_hull_meV_per_atom": 1, "magnetic_order": "none"}, "notes_on_the_results": {"notes": ["VASP then ran DD-RSH-CAM on three of the defect's structures and on the perfect cell, with the atoms held. Those are the states that were stable in r²SCAN or might become so, and the hybrid hasn't tested any other charge. The valence-band top is the perfect cell's highest level, moved by r²SCAN's step from its k-point to the true top, and the gap of 2.0 eV is DD-RSH-CAM's by our DFT code. These values leave out spin–orbit coupling, which narrows the ground state's gap by 0.17 eV. DD-RSH-CAM's share of exact exchange falls from 100% at short range to 12% at long range, which is the inverse of the crystal's electronic permittivity, and is half way between at 0.4 Å.", "As the Fermi level rises through the gap, the defect's charge goes from +1 to −1. (+1/−1) lies 1.45 eV above the valence-band top and 0.52 eV below the conduction-band bottom. It takes more than one electron at once, but there the charge 0 lies 0.04 eV higher, so near that a negative U isn't shown.", "Counting from the valence-band top, the study from r²SCAN+rVV10's energies, in HSE06's gap of 1.6 eV, has (+1/−1) at 1.22 eV. That puts (+1/−1) 0.43 eV below HSE06's conduction-band bottom.", "At a charge of +1, it has 4 Te at 2.56 Å, where Ga had 4 Te at 2.63 Å. At a charge of −1, it has 3 Te at 2.70 Å, 2 Ag at 2.75 to 3.12 Å and 1 Al at 3.21 Å, where Ga had 4 Te at 2.63 Å (of which 1 Te is now 4.28 Å away), and lies 1.9 Å off the site."]}, "run_times": {"this_property": ["Our DFT code, r²SCAN DFPT permittivity and Born charges with their ground state (8 atoms, 5×5×5 k-mesh, 7×7×7 k-mesh for the density and further k-points of its own for the field's response): 50 s on 16 vCPUs (AMD EPYC).", "Our DFT code, RPA@r²SCAN dielectric matrix at one q-point with its ground state (8 atoms, 4 k-points, 1,008 empty bands, 150 eV screening cutoff): 24 s on 16 vCPUs (AMD EPYC).", "Our DFT code, DD-RSH-CAM single point (8 atoms, 75 k-points): 62 s on 16 vCPUs (AMD EPYC).", "Our DFT code, DD-RSH-CAM's screened stand-in single point with band energies (8 atoms, 75 k-points, bands at 4 k-points): 2.0 min on 16 vCPUs (AMD EPYC).", "Our DFT code, r²SCAN single point, 2 runs (8 atoms): 11 s (36 k-points) and 14 s (144 k-points) on 4 vCPUs.", "Our DFT code, r²SCAN single point with band energies, 3 runs (8 atoms): from 9 s (75 k-points, bands at 4 k-points) to 19 s (36 k-points, bands at 62 k-points) on 4 vCPUs (AMD EPYC), summing to 39 s.", "Our DFT code, HSE06 single point with band energies (8 atoms, 75 k-points, bands at 4 k-points): 2.1 min on 16 vCPUs (AMD EPYC).", "Our DFT code, r²SCAN DFPT Γ-point phonons, permittivity and Born charges with their ground state (8 atoms, 5×5×5 k-mesh, 7×7×7 k-mesh for the density and further k-points of its own for the field's response): 86 s on 16 vCPUs (AMD EPYC).", "pydefect, finite-size charge corrections, 13 runs: 2 s each on 4 vCPUs, summing to 26 s.", "Its runs, timed or not, include those on the perfect crystal, and the semilocal search for the defect's structures."]}}